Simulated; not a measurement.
{"formula": "MgAl2S4", "space_group": "R-3m", "property": "Bader charges", "method": {"name": "r²SCAN+rVV10, with Bader's analysis of the density", "program": "our DFT code", "known_error": "In our tests on over 100 crystals, our DFT code's and VASP's mean charges of an element differed by 0.01 e in the median, and by about 0.3 e at most, in perchlorates, where our DFT code's match a calculation with all the electrons."}, "notes": ["A Bader charge is not an oxidation state: in a salt it's usually smaller, and in an alloy it also counts how the atoms share the space.", "Our own script averages the atoms' charges, and gives any maximum of the density on a bond between two like atoms of a non-metal or metalloid to those atoms.", "The remaining notes are on the crystal's structure and ground state.", "The gap in r²SCAN+rVV10 is typically 20 to 30% too narrow, by our tests."], "structure": {"cell": {"a": 3.685, "c": 36.643}, "sites": [["Mg", "3a", 0, 0, 0], ["Al", "6c", 0, 0, 0.2369], ["S", "6c", 0, 0, 0.1224], ["S", "6c", 0, 0, 0.2957]], "relaxed_in": "r²SCAN+rVV10", "starting_structure": "a calculated one from the Materials Project"}, "values": {"mean_charges_e": {"Mg": 1.7, "Al": 2.33, "S": -1.59}, "mean_basin_volumes_Å3": {"Mg": 5.4, "Al": 5.4, "S": 31.9}}, "ground_state": {"method": "r²SCAN+rVV10", "program": "our DFT code", "energy_above_hull_meV_per_atom": 38, "magnetic_order": "none"}, "notes_on_the_results": {"notes": ["The remaining notes are on the crystal's structure and ground state.", "The crystal lies 38 meV per atom above another structure of this formula, a measured one (COD 1536643) in space group Pnma."]}, "run_times": {"this_property": ["Our DFT code, r²SCAN+rVV10 single point with Bader charges (7 atoms, 256 k-points): 9 s on 4 vCPUs (AMD EPYC)."]}}